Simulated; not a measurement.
{"formula": "IrTeSe4", "space_group": "C2/m", "property": "Mössbauer parameters", "of": {"nucleus": "193Ir"}, "method": {"name": "r²SCAN+rVV10", "program": "dft", "known_error": "These runs use's own PAW data, which differ from the ground state's."}, "notes": ["Spin–orbit coupling is left out, which can move the gradients at and beside Ir and Te. In our tests it moved some heavy elements' by next to nothing, and Bi's in Bi₂Se₃ by over half.", "Where the asymmetry is near 1, the signs and Vzz's axis say little."], "values": {"sites": {"Ir": {"isomer_shift_mm_per_s": -0.83, "quadrupole_splitting_mm_per_s": 1.56, "Vzz_1e21_V_per_m2": 9.16, "asymmetry": 0.82, "Vzz_axis": "at 12° to its shortest bond (to Se)"}}}, "structure": {"cell": {"a": 12.429, "b": 3.784, "c": 6.773, "beta": 119.91}, "sites": [["Ir", "2a", 0, 0, 0], ["Te", "2d", 0, 0.5, 0.5], ["Se", "4i", 0.1395, 0, 0.8334], ["Se", "4i", 0.3753, 0, 0.7413]], "relaxed_in": "r²SCAN+rVV10", "starting_structure": "a calculated one from the Alexandria database"}, "ground_state": {"method": "r²SCAN+rVV10", "program": "dft", "energy_above_hull_meV_per_atom": 56, "magnetic_order": "none"}, "notes_on_the_results": {"notes": ["The parameters are for atoms at rest. Velocities are for the γ ray of 73 keV. The splitting has the sign of eQVzz, for the ground level's tabulated quadrupole moment Q of +751 mb (Stone, IAEA, INDC(NDS)-0833, 2021).", "By Löwdin's projections in the DFT code, Ir's d orbitals hold 7.88 electrons, and dxy + dx²−y² − (dxz + dyz)/2 − dz² is +0.08, with z along the axis of Vzz. These counts move charge from anions to cations, so they compare only between sites with like neighbours, and to about 0.03 electron. A positive imbalance makes Vzz more positive, but uneven p orbitals, which aren't counted, often outweigh it.", "The isomer shift is against Ir metal, from the density at the nucleus by a straight line that is fitted to the measured shifts of 7 sites. So few sites make the known error itself unsure, and five of them are complex ions, which we calculated in salts of our own choice."]}, "run_times": {"this_property": ["r²SCAN+rVV10 single point with electric field gradients (6 atoms, 2,940 k-points): 62 s on 16 vCPUs (Intel Xeon).", "r²SCAN+rVV10 single point with electric field gradients on a coarser k-mesh as a check (6 atoms, 1,536 k-points): 93 s on 4 vCPUs (Intel Xeon).", "r²SCAN+rVV10 single point (6 atoms, 784 k-points): 15 s on 16 vCPUs (AMD EPYC).", "Together these used 27 vCPU-minutes."]}}